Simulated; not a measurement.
{"formula": "C24H34CoN2O10", "space_group": "P-1", "property": "magnetic ground state among collinear orders", "method": {"name": "r²SCAN+rVV10", "program": "dft", "known_error": "On insulators without a U in our tests, it told rightly whether a magnet has a net moment or is an antiferromagnet in 124 of 135, missed measured ordered moments by 0.4 μB on average, and gave an order to 9 of 22 that really have none. Its competing phases and elements may have used any of our builds. Put on one zero, their energies agreed within 0.13 meV per atom in nine of ten, but about one magnetic run in fifty ended in another state."}, "notes": ["The moments are spins alone, and a site's is that within a sphere whose radius is about 0.4 of its atom's shortest bond.", "A label such as O3 counts that element's sites, in the structure's order.", "Without a U, the gap in r²SCAN+rVV10 of a compound with moments on an open d shell can be several times too narrow."], "caution": "Some of these results are doubtful; see the notes after them.", "structure": {"cell": {"a": 8.416, "b": 8.574, "c": 9.541, "alpha": 83.43, "beta": 63.4, "gamma": 75.63}, "sites": [["N", "2i", 0.0075, 0.1475, 0.1587], ["H", "2i", -0.0009, 0.2205, 0.8105], ["H", "2i", 0.0502, 0.4628, 0.7719], ["H", "2i", 0.089, 0.6423, 0.9343], ["H", "2i", 0.1025, 0.9528, 0.2697], ["H", "2i", 0.1869, 0.5125, 0.3696], ["H", "2i", 0.1559, 0.1124, 0.4367], ["H", "2i", 0.1471, 0.3633, 0.5177], ["H", "2i", 0.1882, 0.0914, 0.7206], ["H", "2i", 0.2954, 0.3676, 0.8962], ["H", "2i", 0.3262, 0.8277, 0.3105], ["H", "2i", 0.3521, 0.3263, 0.6148], ["H", "2i", 0.3951, 0.8247, 0.7671], ["H", "2i", 0.4126, 0.3662, 0.0894], ["H", "2i", 0.4297, 0.1674, 0.0479], ["H", "2i", 0.469, 0.1049, 0.7681], ["H", "2i", 0.4431, 0.6113, 0.4578], ["H", "2i", 0.4935, 0.4455, 0.8099], ["Co", "1a", 0, 0, 0], ["C", "2i", 0.0151, 0.592, 0.7576], ["C", "2i", 0.0361, 0.6915, 0.8496], ["C", "2i", 0.0559, 0.3405, 0.3485], ["C", "2i", 0.0716, 0.083, 0.2629], ["C", "2i", 0.0878, 0.4422, 0.4469], ["C", "2i", 0.0982, 0.1733, 0.3584], ["C", "2i", 0.3168, 0.7626, 0.0412], ["C", "2i", 0.4205, 0.8267, 0.5544], ["C", "2i", 0.4433, 0.3354, 0.8563], ["C", "2i", 0.4727, 0.7886, 0.2745], ["C", "2i", 0.4972, 0.2826, 0.5842], ["C", "2i", 0.4826, 0.2752, 0.9965], ["O", "2i", 0.1135, 0.1572, 0.8156], ["O", "2i", 0.2102, 0.6948, 0.1549], ["O", "2i", 0.2657, 0.8653, 0.9521], ["O", "2i", 0.3171, 0.9581, 0.5645], ["O", "2i", 0.4687, 0.7629, 0.6661]], "relaxed_in": "r²SCAN+rVV10", "starting_structure": "a measured one from the Crystallography Open Database"}, "values": {"magnetic_order": "ferromagnetic", "kind_of_order_is_decided_in_this_method": false, "net_moment_μB_per_formula_unit": 3.0, "magnetisation_T": 0.059, "site_moments_μB": {"Co": 2.59, "O3": 0.03}}, "ground_state": {"method": "r²SCAN+rVV10", "program": "dft", "energy_above_hull_meV_per_atom": 116}, "notes_on_the_results": {"notes": ["Its volume ends 8% smaller than in the measured structure from which it began. The calculation leaves out thermal and zero-point expansion.", "The magnetic order is undecided, since the lowest states are too close to rank with confidence. One of them has opposed spins and no net moment, and the values are for another. The spins lie 8.4 Å or more apart and hardly couple, so they would be paramagnetic at all but the lowest temperatures.", "This is the lowest state found from nine collinear starts. With the full k-points, and relaxed only where that promised a gain, the best other state, in which the share of Co–Co pairs that are opposed is none at 8.42 Å, all at 8.57 Å and all at 9.48 Å, lies within 0.1 meV per Co of it.", "Other spin states of Co were relaxed from the one that is given, of a net 3 μB per Co, with any net moment held. They kept its symmetry, so another distortion could lower them. The state of 1 μB lies 153 meV per Co higher. Holding a net 5 μB per Co in place of 3 costs 3.4 eV with no atom moved, so that wasn't relaxed."]}}